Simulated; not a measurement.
{"formula": "Mg5Ir2AgIn2", "space_group": "P4/mbm", "property": "Bader charges", "method": {"name": "r²SCAN, with Bader's analysis of the density", "program": "our DFT code", "known_error": "In our tests on over 100 crystals, our DFT code's and VASP's mean charges of an element differed by 0.01 e in the median, and by about 0.3 e at most, in perchlorates, where our DFT code's match a calculation with all the electrons."}, "notes": ["Sites are numbered by element in the order of the structure's list, and are given only where an element's atoms differ by 0.05 e or more.", "A Bader charge is not an oxidation state: in a salt it's usually smaller, and in an alloy it also counts how the atoms share the space.", "Our own script averages the atoms' charges, and gives any maximum of the density on a bond between two like atoms of a non-metal or metalloid to those atoms.", "Electrons between the atoms, as in an electride, count as an atom's unless the density has a maximum there.", "The values leave out spin–orbit coupling."], "structure": {"cell": {"a": 9.529, "c": 4.169}, "sites": [["Mg", "2c", 0, 0.5, 0.5], ["Mg", "8j", 0.0784, 0.2059, 0.5], ["Ir", "4g", 0.3789, 0.8789, 0], ["Ag", "2a", 0, 0, 0], ["In", "4g", 0.172, 0.672, 0]], "relaxed_in": "r²SCAN", "starting_structure": "a calculated one from the Alexandria database"}, "values": {"mean_charges_e": {"Mg": 1.49, "Ir": -2.74, "Ag": -1.68, "In": -0.15}, "charges_of_unlike_sites_e": {"Mg1": 1.57, "Mg2": 1.47}, "mean_basin_volumes_Å3": {"Mg": 6.8, "Ir": 34.1, "Ag": 34.7, "In": 26.1}}, "ground_state": {"method": "r²SCAN", "program": "our DFT code", "energy_above_hull_meV_per_atom": 100, "magnetic_order": "none"}, "run_times": {"this_property": ["Our DFT code, r²SCAN single point with Bader charges (20 atoms, 224 k-points): 25 s on 16 vCPUs (Intel Xeon)."]}}